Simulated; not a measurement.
{"formula": "BaSr4Au2", "space_group": "P2_1/m", "property": "Bader charges", "method": {"name": "r²SCAN, with Bader's analysis of the density", "program": "our DFT code", "known_error": "In our tests on over 100 crystals, our DFT code's and VASP's mean charges of an element differed by 0.01 e in the median, and by about 0.3 e at most, in perchlorates, where our DFT code's match a calculation with all the electrons."}, "notes": ["Sites are numbered by element in the order of the structure's list, and are given only where an element's atoms differ by 0.05 e or more.", "A Bader charge is not an oxidation state: in a salt it's usually smaller, and in an alloy it also counts how the atoms share the space.", "Our own script averages the atoms' charges, and gives any maximum of the density on a bond between two like atoms of a non-metal or metalloid to those atoms.", "Electrons between the atoms, as in an electride, count as an atom's unless the density has a maximum there.", "The values leave out spin–orbit coupling."], "caution": "The crystal's structure or ground state is in some doubt; see the notes after the results.", "structure": {"cell": {"a": 8.421, "b": 7.502, "c": 10.255, "beta": 116.79}, "sites": [["Ba", "2e", 0.026, 0.25, 0.3074], ["Sr", "2e", 0.2778, 0.25, 0.7488], ["Sr", "2e", 0.6578, 0.25, 0.4937], ["Sr", "4f", 0.2719, 0.0003, 0.0795], ["Au", "2e", 0.6, 0.25, 0.119], ["Au", "2e", 0.9698, 0.25, 0.8334]], "relaxed_in": "r²SCAN", "starting_structure": "a calculated one from the Alexandria database"}, "values": {"mean_charges_e": {"Ba": 0.77, "Sr": 0.95, "Au": -2.29}, "charges_of_unlike_sites_e": {"Sr1": 0.66, "Sr2": 1.01, "Sr3": 1.07, "Au1": -2.23, "Au2": -2.34}, "mean_basin_volumes_Å3": {"Ba": 44.1, "Sr": 32.9, "Au": 56.6}}, "ground_state": {"method": "r²SCAN", "program": "our DFT code", "energy_above_hull_meV_per_atom": 64, "magnetic_order": "none", "kind_of_order_is_decided_in_this_method": false}, "notes_on_the_results": {"notes": ["The remaining notes are on the crystal's structure and ground state.", "A rougher run with a net moment of 2 μB held in the primitive cell lay 6.5 meV per atom lower, so a state with moments probably lies lower."]}, "run_times": {"this_property": ["Our DFT code, r²SCAN single point with Bader charges (14 atoms, 160 k-points): 24 s on 16 vCPUs (Intel Xeon)."]}}